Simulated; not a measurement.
{"formula": "Li4Ca(BO3)2", "space_group": "Pnnm", "property": "point defect", "of": {"defect": "F on O's site", "site": ["O", "4g", 0.2526, 0.8584, 0]}, "method": {"name": "HSE06 supercell at one k-point, with the atoms held where r²SCAN left them after a search in PBEsol, and corrected for its size", "program": "VASP 6.6.1, with our DFT code for the band gap and the permittivities, and pydefect 0.10.1 for the correction"}, "notes": ["Only the nearest neighbours are listed, so longer bonds may be left out.", "The remaining notes are on the crystal's structure and ground state.", "The gap in r²SCAN is typically 20 to 30% too narrow, by our tests."], "caution": "Some of these results are doubtful; see the notes after them.", "values": {"host_band_gap_eV": 6.68, "stable_charges": [1, -1], "transition_levels": [{"charges": "+1/-1", "above_valence_band_eV": 4.9, "below_conduction_band_eV": 1.79}]}, "structure": {"cell": {"a": 8.055, "b": 9.211, "c": 3.464}, "sites": [["Li", "4g", 0.169, 0.4523, 0], ["Li", "4g", 0.4854, 0.8019, 0], ["Ca", "2a", 0, 0, 0], ["B", "4g", 0.2274, 0.7098, 0], ["O", "4g", 0.0711, 0.6499, 0], ["O", "4g", 0.2526, 0.8584, 0], ["O", "4g", 0.3647, 0.6188, 0]], "relaxed_in": "r²SCAN", "starting_structure": "a calculated one from the Materials Project"}, "ground_state": {"method": "r²SCAN", "program": "our DFT code", "energy_above_hull_meV_per_atom": 0, "magnetic_order": "none"}, "notes_on_the_results": {"notes": ["Charges from +1 to −1 were calculated, in a supercell of 104 atoms whose images lie 10.6 Å apart. There, at one mean-value k-point, away from Γ, VASP relaxed 13 defect structures with PBEsol, and then, with r²SCAN, the best at each charge that the defect held. A relaxation stops, often at its first step in the second functional, once it is predicted to gain under 4 meV more in the first or 8 meV in the second, and that gain is counted. One that runs out of steps may have up to 50 meV left. The size correction (after Kumagai and Oba) uses a static permittivity of 5.6 to 11.6 by axis. Of three sites it is on the one that is lowest at a charge of +1, by 0.02 and 0.06 eV in PBEsol. Its other charges were started only there, and on another site its levels may differ.", "VASP then ran HSE06 on three of the defect's structures and on the perfect cell, with the atoms held. Those are the states that were stable in r²SCAN or might become so, and the hybrid hasn't tested any other charge. The valence-band top is the perfect cell's highest level, moved by r²SCAN's step from its k-point to the true top, and the gap of 6.7 eV is HSE06's by our DFT code.", "As the Fermi level rises through the gap, the defect's charge goes from +1 to −1. (+1/−1) lies 4.90 eV above the valence-band top and 1.79 eV below the conduction-band bottom. It takes more than one electron at once (negative U), and there the charge 0 lies 0.18 eV higher.", "Counting from the valence-band top, the study from r²SCAN's energies, in the same gap, has (+1/−1) at 4.81 eV.", "At a charge of +1, it has 1 B at 1.50 Å and 3 Li at 2.06 to 2.25 Å, where O had 1 B at 1.38 Å and 3 Li at 1.95 to 2.04 Å. At a charge of −1, it has 3 Li at 1.86 to 1.92 Å and 1 Ca at 2.35 Å, where O had 1 B at 1.38 Å, 3 Li at 1.95 to 2.04 Å and 1 Ca at 2.42 Å (of which 1 B is now 2.57 Å away), and lies 0.6 Å off the site, and one B atom has moved 1.0 Å away from the defect's site.", "HSE06 often makes so wide a gap too narrow, by a few tenths of an eV or, in the widest, by over 2 eV, so levels may lie further from one edge or both than is given, and one just inside the true gap may be missed."], "on_the_method": {"known_error": "Twenty donors' levels were 0.13 eV from measured ones on average, but the eight deeper than 0.1 eV were 0.3 off and the worst 1.2."}}, "run_times": {"this_property": ["Our DFT code, r²SCAN single point (26 atoms, 40 k-points): 9 s on 4 vCPUs (Intel Xeon).", "Our DFT code, HSE06 single point with band energies (26 atoms, 24 k-points, bands at 1 k-point): 60 s on 16 vCPUs (Intel Xeon).", "Our DFT code, r²SCAN single point with band energies (26 atoms, 108 k-points, bands at 4 k-points): 11 s on 4 vCPUs (Intel Xeon).", "Our DFT code, r²SCAN DFPT Γ-point phonons, permittivity and Born charges with their ground state (26 atoms, 40 k-points, further k-points of its own for the field's response): 39 s on 16 vCPUs (AMD EPYC).", "pydefect, finite-size charge corrections, 14 runs: 2 to 3 s each on 4 vCPUs, summing to 33 s.", "Its runs, timed or not, include those on the perfect crystal, and the semilocal search for the defect's structures."]}}